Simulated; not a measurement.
{"formula": "TaFe4Ni15", "space_group": "P4/mmm", "property": "electric field gradients and quadrupole couplings", "method": {"name": "r²SCAN", "program": "our DFT code", "known_error": "In our tests on 74 crystals, none a known magnet or with a U, 83 quadrupole couplings lay typically 10% from the measured ones, but small ones can be far off, and in four salts with nearly degenerate d orbitals Fe's Mössbauer splittings were mostly 1.6 to 3 times too large."}, "notes": ["The gradients are for atoms at rest. Vzz is the tensor's principal value of largest size. A coupling is the size of eQVzz/h, for the isotope's tabulated quadrupole moment Q (Stone, IAEA, INDC(NDS)-0833, 2021). A site's number counts its element's sites in the structure's order.", "Spin–orbit coupling is left out, which can move the gradients at and beside Ta. In our tests it moved some heavy elements' by next to nothing, and Bi's in Bi₂Se₃ by over half.", "The gradients are those of the magnetic state, whose order, uneven filling of the orbitals or slight distortion can give a site a gradient or an asymmetry that the structure's symmetry forbids. Where it makes a site's atoms differ, the largest is given. An NQR line leaves out the hyperfine field of that order, which would split it.", "The remaining notes are on the crystal's structure and ground state.", "r²SCAN puts the magnetic metals Cr, Fe and Co too low in energy beside many of their compounds, so one that has been made can seem unstable, most of all where that element is among its competing phases.", "r²SCAN can give a metal moments that are too large, or that the real one lacks, and can choose the wrong order."], "caution": "Some of these results are doubtful; see the notes after them.", "values": {"sites": {"Ta": {"Vzz_1e21_V_per_m2": 1.06, "asymmetry": 0.0, "isotope": "181Ta", "quadrupole_coupling_size_MHz": 81.0, "highest_NQR_line_MHz": 17.4}, "Fe1": {"Vzz_1e21_V_per_m2": -0.25, "asymmetry": 0.0}, "Fe2": {"Vzz_1e21_V_per_m2": -0.16, "asymmetry": 0.0}, "Ni1": {"Vzz_1e21_V_per_m2": -3.94, "asymmetry": 0.0, "Vzz_axis": "along c", "isotope": "61Ni", "quadrupole_coupling_size_MHz": 15.4, "highest_NQR_line_MHz": 7.72}, "Ni2": {"Vzz_1e21_V_per_m2": 0.79, "asymmetry": 0.95, "Vzz_axis": "at right angles to c", "isotope": "61Ni", "quadrupole_coupling_size_MHz": 3.11, "highest_NQR_line_MHz": 1.77}, "Ni3": {"Vzz_1e21_V_per_m2": -0.29, "asymmetry": 0.0, "Vzz_axis": "along c", "isotope": "61Ni", "quadrupole_coupling_size_MHz": 1.13, "highest_NQR_line_MHz": 0.565}, "Ni4": {"Vzz_1e21_V_per_m2": 0.94, "asymmetry": 0.0, "Vzz_axis": "along c", "isotope": "61Ni", "quadrupole_coupling_size_MHz": 3.67, "highest_NQR_line_MHz": 1.83}, "Ni5": {"Vzz_1e21_V_per_m2": -1.47, "asymmetry": 0.23, "Vzz_axis": "at right angles to c", "isotope": "61Ni", "quadrupole_coupling_size_MHz": 5.76, "highest_NQR_line_MHz": 2.9}, "Ni6": {"Vzz_1e21_V_per_m2": 0.72, "asymmetry": 0.72, "Vzz_axis": "at right angles to c", "isotope": "61Ni", "quadrupole_coupling_size_MHz": 2.83, "highest_NQR_line_MHz": 1.53}}}, "structure": {"cell": {"a": 3.546, "c": 17.653}, "sites": [["Ta", "1a", 0, 0, 0], ["Fe", "2g", 0, 0, 0.2059], ["Fe", "2g", 0, 0, 0.4016], ["Ni", "1c", 0.5, 0.5, 0], ["Ni", "2e", 0, 0.5, 0.5], ["Ni", "2h", 0.5, 0.5, 0.2034], ["Ni", "2h", 0.5, 0.5, 0.4013], ["Ni", "4i", 0, 0.5, 0.1047], ["Ni", "4i", 0, 0.5, 0.3028]], "relaxed_in": "r²SCAN", "starting_structure": "a calculated one from the Alexandria database"}, "ground_state": {"method": "r²SCAN", "program": "our DFT code", "energy_above_hull_meV_per_atom": 16, "magnetic_order": "antiferromagnetic", "kind_of_order_is_decided_in_this_method": false}, "notes_on_the_results": {"notes": ["At Ni3, a coarser mesh of k-points changes the gradient by 7%.", "By Löwdin's projections, Ni1's d orbitals hold 8.82 electrons, and dxy + dx²−y² − (dxz + dyz)/2 − dz² is −0.07, with z along the axis of Vzz; Ni4's d orbitals hold 8.82 electrons, and dxy + dx²−y² − (dxz + dyz)/2 − dz² is +0.04, with z along the axis of Vzz; Ni5's d orbitals hold 8.83 electrons, and dxy + dx²−y² − (dxz + dyz)/2 − dz² is −0.03, with z along the axis of Vzz. These counts move charge from anions to cations, so they compare only between sites with like neighbours, and to about 0.03 electron. A positive imbalance makes Vzz more positive, but uneven p orbitals, which aren't counted, often outweigh it.", "The gradient at Ni1, Ni2, Ni3, Ni4, Ni5 and Ni6 is less sure than the known error says. In our repeats of gradients over 0.3 × 10²¹ V/m² that passed our other checks, our DFT code's and VASP's sizes differed by over a quarter at 17 of 48 sites of Ni and 12 of 44 of Ir, against 4% of all others.", "At Ta, Fe1 and Fe2, a coarser mesh of k-points may change the gradient by up to a quarter, or by 0.04 × 10²¹ V/m² where it is small.", "Where the asymmetry is near 1, Vzz's sign and axis say little.", "The remaining notes are on the crystal's structure and ground state.", "The magnetic order is undecided, since the lowest states are too close to rank with confidence."]}, "run_times": {"this_property": ["Our DFT code, r²SCAN single point with electric field gradients, 2 runs (40 atoms, spin-polarised): 64 s (128 k-points) and 94 s (200 k-points) on 16 vCPUs (AMD EPYC).", "Our DFT code, r²SCAN single point (40 atoms, 484 k-points, spin-polarised): 13 min on 16 vCPUs (Intel Xeon).", "Together these used 4.2 vCPU-hours."]}}